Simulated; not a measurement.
{"formula": "Hg3CdS4", "space_group": "Pmn2_1", "property": "point defect", "of": {"defect": "Hg on Cd's site"}, "method": {"name": "r²SCAN+rVV10 supercell at one k-point, searched from several starting structures in PBEsol, corrected for its size, and set against HSE06's band edges", "program": "VASP 6.6.1, with our DFT code for the band edges and the permittivity, and pydefect 0.10.1 for the correction"}, "notes": ["An electron that might trap itself beside it wasn't sought. Only the nearest neighbours are listed, so longer bonds may be left out."], "caution": "Some of these results are doubtful; see the notes after them.", "structure": {"cell": {"a": 8.323, "b": 7.209, "c": 6.791}, "sites": [["Hg", "2a", 0, 0.1672, 0], ["Hg", "4b", 0.2497, 0.3333, 0.4999], ["Cd", "2a", 0, 0.8327, 0.4997], ["S", "2a", 0, 0.1641, 0.6231], ["S", "2a", 0, 0.8332, 0.1262], ["S", "4b", 0.2486, 0.6673, 0.6229]], "relaxed_in": "r²SCAN+rVV10", "starting_structure": "a calculated one from the Alexandria database"}, "values": {"host_band_gap_eV": 0.89, "stable_charges": [0], "transition_levels": [], "formation_energy_with_fermi_level_at_valence_band_top_eV": {"+2": 0.1, "0": 0.07}, "formation_energy_with_fermi_level_in_mid_gap_eV": 0.07, "growth_for_these_energies": {"favours_the_defect": "most", "chemical_potentials_from_elements_at_0_K_eV": {"Hg": 0.0, "Cd": -1.09}, "in_equilibrium_with": ["the phases into which the crystal would decompose, in its place", "solid CdS from the Materials Project", "solid HgS from the Materials Project"]}}, "ground_state": {"method": "r²SCAN+rVV10", "program": "our DFT code", "energy_above_hull_meV_per_atom": 36, "magnetic_order": "none"}, "notes_on_the_results": {"notes": ["Charges from +2 to −2 were calculated, in a supercell of 48 atoms whose images lie 9.9 Å apart. There, at one mean-value k-point, away from Γ, VASP relaxed 17 defect structures with PBEsol, and then, with r²SCAN+rVV10, the best at each charge that the defect held. A relaxation stops, often at its first step in the second functional, once it is predicted to gain under 4 meV more in the first or 8 meV in the second, and that gain is counted. One that runs out of steps may have up to 50 meV left. The size correction (after Kumagai and Oba) uses a static permittivity of 15.6 to 16.8 by axis, from our DFT code's perturbation theory with r²SCAN. That functional gives this crystal a direct gap of only 0.31 eV, so the permittivity is a rough one, from a coarse k-mesh that avoids the points of high symmetry.", "Aligned by the mean electrostatic potential, HSE06's valence-band top lies 0.34 eV below r²SCAN+rVV10's, and its conduction-band bottom 0.29 eV above r²SCAN+rVV10's, whose gap is 0.26 eV with the supercell's settings. These values leave out spin–orbit coupling, which narrows the ground state's gap by 0.04 eV. Unless it is said below, a deep level stays put while those edges move, so its depth changes by that edge's shift.", "The defect is neutral at every Fermi level, with no level in the gap. No positive state was found to be stable in the gap (though the crossing (+2/0) lies only 0.01 eV inside the valence band).", "At a charge of 0, it has 4 S at 2.55 Å, where Cd had 4 S at 2.53 Å.", "At a charge of +2 it or the atoms near it can rearrange, but the best such structure that was found misses being stable by 0.03 eV where it comes nearest: it has 2 S at 2.37 Å, where Cd had 4 S at 2.53 Å (of which 2 S are now 2.93 to 2.97 Å away), and lies 1.2 Å off the site, and 2 S atoms have moved 1.0 Å off their sites, and two S have formed a bond of 2.10 Å.", "These energies put the crystal 36 meV per atom above its competing phases of other formulas, so it is taken as level with them, which narrows the chemical potentials' range or fixes them.", "Another form of this crystal is 1 meV per atom lower, so this one may be unstable to a distortion that this supercell can't hold.", "The remaining notes are on the crystal's structure and ground state.", "In r²SCAN+rVV10, a gap as narrow as this crystal's is often half the real one, or less."], "on_the_method": {"known_error": "This sort of defect wasn't checked systematically, but donors' levels deeper than 0.1 eV were 0.4 eV from measured ones on average, and anion vacancies' 0.6 eV; formation energies were 0.5 eV off for Schottky and Frenkel pairs, nearly all in halides, and a like calculation of neutral oxygen vacancies was 0.8 eV off."}}, "run_times": {"this_property": ["Our DFT code, r²SCAN single point, 2 runs (16 atoms): 17 s (24 k-points) and 50 s (96 k-points) on 4 vCPUs (AMD EPYC).", "Our DFT code, r²SCAN single point with band energies (16 atoms, 72 k-points, bands at 93 k-points): 28 s on 16 vCPUs (AMD EPYC).", "Our DFT code, r²SCAN single point with band energies (16 atoms, 72 k-points, bands at 4 k-points): 35 s on 4 vCPUs (AMD EPYC).", "Our DFT code, HSE06 single point (16 atoms, 54 k-points): 2.0 min on 32 vCPUs (AMD EPYC).", "Our DFT code, r²SCAN single point with band energies (16 atoms, 54 k-points, bands at 4 k-points): 30 s on 4 vCPUs (AMD EPYC).", "Our DFT code, r²SCAN DFPT permittivity and Born charges with their ground state (16 atoms, 24 k-points): 4.3 min on 16 vCPUs (AMD EPYC).", "Our DFT code, r²SCAN DFPT Γ-point phonons with their ground state (16 atoms, 24 k-points): 37 min on 16 vCPUs (AMD EPYC).", "pydefect, finite-size charge corrections, 14 runs: 2 to 3 s each on 4 vCPUs (AMD EPYC), summing to 30 s.", "Its runs, timed or not, include those on the perfect crystal, and any on an element, but not those behind its hull of competing phases."]}}